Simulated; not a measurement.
{"formula": "Li2ZnSnO4", "space_group": "Pc", "property": "refractive index and optical absorption", "method": {"name": "r²SCAN by independent particles, moved to HSE06's gap, without excitons, local fields, phonons or spin–orbit coupling", "program": "dft", "known_error": "In our tests on 54 crystals with direct gaps over 1.2 eV, it missed the refractive index measured below the gap by 3% on average, while Abbe numbers were about a quarter too high, and absorption near the edge was often only half the measured."}, "notes": ["The onsets share the error of HSE06's gap. In our tests on 31 oxides and halides of Zn, Cd, Ga, In, Ge, Sn or Sb, HSE06's gap was nearly always narrower than the measured one, by 0.55 eV on average.", "The remaining notes are on the crystal's structure and ground state.", "The gap in r²SCAN is typically 20 to 30% too narrow, by our tests."], "structure": {"cell": {"a": 5.135, "b": 5.642, "c": 8.283, "beta": 128.31}, "sites": [["Li", "2a", 0, 0.1781, 0], ["Li", "2a", 0.2516, 0.3384, 0.7506], ["Zn", "2a", 0.7503, 0.3425, 0.2493], ["Sn", "2a", 0.4991, 0.1589, 0.5007], ["O", "2a", 0.1115, 0.1675, 0.4977], ["O", "2a", 0.3714, 0.3289, 0.2545], ["O", "2a", 0.6194, 0.1702, 0.0016], ["O", "2a", 0.865, 0.3293, 0.7465]], "relaxed_in": "r²SCAN", "starting_structure": "a guess, made by putting other elements into a known structure and scaling its cell"}, "values": {"refractive_index_at_long_wavelengths": 1.81, "electronic_permittivity": 3.29, "refractive_index_at_589_nm": 1.86, "refractive_index_at_589_nm_by_polarisation": {"perpendicular to the ab plane": 1.84, "along b": 1.87, "along a": 1.87}, "birefringence_at_long_wavelengths": 0.021, "birefringence_at_589_nm": 0.025, "abbe_number": 24, "onset_of_direct_absorption_at_1_per_μm_eV": 3.7, "onset_above_band_gap_eV": 0.01, "onset_of_direct_absorption_at_10_per_μm_eV": 4.15, "direct_absorption_at_589_nm_per_μm": 0, "efficiency_of_an_ideal_solar_cell_0.5_μm_thick_by_direct_absorption_percent": 0.5}, "ground_state": {"method": "r²SCAN", "program": "dft", "energy_above_hull_meV_per_atom": 69, "magnetic_order": "none"}, "notes_on_the_results": {"notes": ["Every transition is moved up by 1.14 eV, which makes the least direct gap 3.69 eV, as in HSE06. That is also its band gap.", "The transition across r²SCAN's least direct gap, at Γ, is allowed: its Kane energy 2|p|²/m is 3.13 eV, as a mean over polarisations. That is summed over the 2 transitions within about 0.03 eV of the lowest. Another strong transition lies only 0.03 eV higher, and isn't counted.", "The polarisations' onsets lie close together: their spread, from where one reaches 1 per μm to where all do, is 0.03 eV.", "Up to 11 eV, the mean ε₂, smoothed by 0.1 eV, has peaks of 2.1 at 6.5 eV and 3.1 at 10.3 eV."]}, "run_times": {"this_property": ["HSE06 single point with band energies (16 atoms, 54 k-points, bands at 6 k-points): 35 s on 16 vCPUs (Intel Xeon).", "r²SCAN single point with independent-particle optics (16 atoms, 96 k-points, 48-point k-mesh for the optics, 100 bands, k·p interpolation between the k-points): 2.0 min on 4 vCPUs (Intel Xeon).", "r²SCAN single point with independent-particle optics (16 atoms, 96 k-points, 1 k-point for the optics, 25 empty bands): 50 s on 4 vCPUs (Intel Xeon).", "Together these used 21 vCPU-minutes."]}}